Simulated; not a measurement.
{"formula": "CuPO4", "space_group": "Pnma", "property": "band gap", "method": {"name": "HSE06, without phonons or spin–orbit coupling, but for the values that name the coupling", "program": "dft", "known_error": "In our one test on a compound with trivalent Cu, Ag or Au, the mixed-valent AgO, HSE06's gap was a few tenths of an eV narrower than the measured one, though it often overstates other metals' gaps between d levels."}, "notes": ["If this gap lies between the filled and the empty d levels of Cu, HSE06 may overstate it, since in pyrite it sets such levels over 1 eV farther apart than GW does (Zhang and Jiang, 2021, Front. Chem. 9, 747972).", "The change that spin–orbit coupling makes to the gap is from HSE06 made self-consistent with it."], "caution": "The crystal's structure or ground state is in some doubt; see the notes after the results.", "structure": {"cell": {"a": 9.815, "b": 5.933, "c": 5.326}, "sites": [["Cu", "4c", 0.1864, 0.25, 0.1256], ["P", "4c", 0.3853, 0.25, 0.5416], ["O", "4c", 0.0406, 0.25, 0.9194], ["O", "4c", 0.3591, 0.25, 0.258], ["O", "8d", 0.1811, 0.5527, 0.1849]], "relaxed_in": "r²SCAN", "starting_structure": "a calculated one from the Materials Project"}, "values": {"band_gap_eV": 1.35, "gap_type": "direct", "valence_top_at": "Γ", "conduction_bottom_at": "Γ", "least_direct_gap_eV": 1.35, "band_gap_with_spin_orbit_eV": 1.35, "least_direct_gap_with_spin_orbit_eV": 1.35}, "ground_state": {"method": "r²SCAN", "program": "dft", "energy_above_hull_meV_per_atom": 96, "band_gap_eV": 0.1, "magnetic_order": "none"}, "notes_on_the_results": {"notes": ["In hindsight, the test on AgO probably shows no error of HSE06's.", "The remaining notes are on the crystal's structure and ground state.", "Another structure of this formula, one built by analogy with a form of AuPO₄, in space group C2/c, lies 22 meV per atom below the crystal."]}, "run_times": {"this_property": ["HSE06 single point with band energies, 2 runs (24 atoms, bands at 4 k-points): 28 s (18 k-points) and 63 s (75 k-points) on 16 vCPUs (AMD EPYC).", "r²SCAN+SOC single point with band energies (24 atoms, 48 k-points, with a search for the band edges over many further k-points): 20 s on 16 vCPUs (AMD EPYC).", "HSE06+SOC single point with band energies (24 atoms, 18 k-points, bands at 1 k-point): 2.3 min on 32 vCPUs (AMD EPYC).", "Together these used 1.7 vCPU-hours."]}}